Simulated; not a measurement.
{"formula": "BaCu8Zn4", "space_group": "I4/mmm", "property": "optical response and colour of a metal", "method": {"name": "r²SCAN", "program": "dft", "known_error": "In our tests on 21 metals, its reflectance near 633 nm missed the measured one by 4 percentage points in the median, but by 19 to 28 in copper, TiN and AuAl₂, and in an earlier test by 38 in VN."}, "notes": ["The spectrum is that of independent particles, without local fields or spin–orbit coupling. The free electrons' damping isn't calculated, but taken as 0.1 eV. The transitions between bands are smeared by 0.1 eV, and their lifetimes, which would smooth peaks and dips, are left out.", "A reflectance is a flat surface's at normal incidence, and the colour is that of its mirror reflection in daylight. They and ε are means over polarisations. The film is free-standing and has that mean ε, and the sunlight is AM1.5G. The sphere is far smaller than the wavelength, and a value for a range is a mean over photon energy.", "r²SCAN puts the filled d bands of Cu too high, so any transitions from them begin too low, in a true metal by some tenths of an eV.", "The lowest plasmon is taken as the first energy at which ε₁ rises through zero with an ε₂ under 2, or under 5 if that zero is sharp. The strongest peak of energy loss can lie far higher. Over 8 eV ε₁ often grazes zero, so the plasmon can be many eV wide, and another zero could have counted. Its energy hasn't been tested against measurement."], "values": {"unscreened_plasma_energy_of_free_electrons_eV": 5.45, "least_unscreened_plasma_energy_over_polarisations_eV": 5.28, "polarisation_of_plasmon_and_onset": "none, as they are those of the mean ε", "lowest_plasmon_eV": 11.04, "interband_onset_eV": null, "reflectance_percent": {"450 nm": 58, "550 nm": 67, "633 nm": 76, "650 nm": 76}, "permittivity_at_633_nm": {"ε1": -17, "ε2": 13}, "interband_ε2": {"0.5 eV": 58, "0.75 eV": 41, "1 eV": 47, "1.25 eV": 37, "1.5 eV": 27, "2 eV": 12, "3 eV": 8.7, "5 eV": 5.1}, "plasmonic_quality_−ε1/ε2_at_633_nm": 1.2, "colour_CIELAB": {"L*": 86, "a*": 4, "b*": 8, "C*": 9}, "sunlight_absorbed_by_an_opaque_piece_percent": 28, "daylight_through_a_10_nm_film_percent": 33, "width_of_hyperbolic_range_eV": 0.0, "absorption_of_a_small_sphere_in_water_um2_per_um3": {"400 to 700 nm": 21, "700 to 1350 nm": 3.1}, "mean_interband_ε2_from_800_to_2500_nm": 41}, "structure": {"cell": {"a": 8.953, "c": 4.852}, "sites": [["Ba", "2a", 0, 0, 0], ["Cu", "8i", 0.359, 0, 0], ["Cu", "8j", 0.2385, 0.5, 0], ["Zn", "8f", 0.25, 0.25, 0.25]], "relaxed_in": "r²SCAN", "starting_structure": "a guess, made by putting other elements into a known structure and scaling its cell"}, "ground_state": {"method": "r²SCAN", "program": "dft", "energy_above_hull_meV_per_atom": 108, "magnetic_order": "none"}, "notes_on_the_results": {"notes": ["The free electrons' plasma energy is 5.45 eV (5.5 across c and 5.3 along c). With the transitions between bands, the lowest plasmon lies at 11.04 eV, where the mean ε₁ rises through zero and ε₂, with the free electrons' part, is 1.3.", "The mean ε₂ of the transitions between bands is already over 1 at 0.3 eV, the lowest energy that is looked at, so no onset is given. A clear window, in which it stays under 1 just above the plasmon, is looked for only where the plasmon lies under 5 eV.", "The absorption of a small sphere of it in water has no strong, clear peak between 0.5 and 5 eV, but rises to 103 μm² per μm³ by 5 eV. The sphere's plasmon needs ε₁ near −3.5 and a small ε₂."]}, "run_times": {"this_property": ["r²SCAN single point with independent-particle optics (13 atoms, 320 k-points, 80-point k-mesh for the optics, 172 bands, k·p interpolation between the k-points): 62 s on 4 vCPUs (Intel Xeon)."]}}